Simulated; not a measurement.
{"step": "Si2H6* → SiH3SiH2* + H*", "covered_by": "Cl*, 6 in the cell, or 5.3 a nm²", "face": "Mo(110)", "about": "Part of a network of reactions for the thermal atomic layer deposition of Mo on itself. The slab was cut from the crystal at rev-vdW-DF2's lattice (a = 3.149 Å), and is 6.7 Å thick, with its lowest 50% of atoms held. In rev-vdW-DF2's tests of this slab with Cl, CO and an adatom, a finer k-mesh than the energies' moved an energy of adsorption by up to 0.03 eV (1.5%), a wider cell (where the site was the same) by 0.02 eV (0.8%), and more held layers by 0.02 eV (0.9%), where the percentages are of those energies' mean size. ", "method": "Plane-wave PAW DFT in our DFT code. rev-vdW-DF2 made the structures and vibrations, from starts that learned potentials proposed, and r²SCAN+rVV10, optB88-vdW and RPBE are single points on those structures. optB88-vdW is close kin to rev-vdW-DF2, so their agreement shows little. RPBE has no dispersion, so it binds large fragments too weakly, to the slab and to each other. A star marks what is adsorbed. Energies are electronic, with no zero-point energy unless they say so. PET-MAD ran with D3 dispersion. The slab is Mo64, with its lowest 32 atoms held, in a cell of 1.12 nm² by 22.5 Å, with a dipole correction. Its k-mesh is 2×2 shifted for structures and 3×3 for energies, which are extrapolated from a Gaussian smearing of 0.2 eV. Each energy had a search for lower electronic states. rev-vdW-DF2's also tested for a magnet, and the other methods have spin only where it found one. In a bond or a structure the slab's atoms are marked (s) and the layer's (l), and z is from the slab's highest atom under the layer alone. Atoms count as bonded within 1.22 times the sum of their covalent radii plus 0.1 Å, and hollows of different stacking aren't told apart. Wavenumbers are with the slab held still, so by the reduced mass the stretch of a bond to one of its atoms is too low, by up to about half where that atom is much the lighter. The layer is held still too, so the stretch of a heavy atom's bond to one of its light atoms can be several times too low. The layer's copies are spectators, and whatever the equation names is added to them. Every structure has that same count, which stay whole on the slab but are arranged anew, and its energy is taken against the layer alone, as its own search arranged it, which needn't be the lowest way. What is added can squeeze the spectators into the rest of a small cell, which can cost more than on a wide face at this coverage. Only a metal atom that is added, bare or in a complex, may bond to spectators, and not if one of its ligands is their like. Any other bond to one counts as another species, and so as another step. Whether such a layer would form, or last at a process's temperature, isn't tested here. Each reactant and product is at its lowest found, in a cell of its own with the whole layer. But Si2H6* was sought by landing the free molecule, so a lower form may lie behind a barrier. A path may pass through such a form, and the values still count from the given one.", "the_layer_alone_in_rev-vdW-DF2": {"copies_by_their_bonds": {"Cl to 3 Mo": 6}}, "search": "The learned potential PET-MAD began 18 scans and 40 guesses with the bonds half made, tried tops in 32 further arrangements of the spectators, and refined the lowest. DFT tried 2 of its lowest paths, and a lower one may exist. Moves between sites, of the spectators too, are taken to be faster than the step.", "known_errors": ["Against 15 barriers of small molecules on Ru, Rh, Ir and NiAl, derived from measurements (three are those of functionals that match molecular beams, one of them RPBE), the mean absolute error was 0.41 eV (46% of the mean size) in rev-vdW-DF2, 0.50 (55%) in r²SCAN+rVV10, 0.35 (39%) in optB88-vdW and 0.16 (18%) in RPBE. On average rev-vdW-DF2 put the 7 from the gas 0.56 eV (77%) too low, the 5 splittings on the surface 0.29 eV (31%) too low and the 3 recombinations 0.28 eV (22%) too high. In rev-vdW-DF2, 29 differences between them of over 0.2 eV (0.87 on average) were 58% off, and 86% had the right sign. So rev-vdW-DF2 missed our pass mark (0.2 eV and 25%, with differences under 50% off and 85% right in sign). RPBE met it. Trends between faces are barely tested. No measured case had a halogen, a precursor or a large ligand, or was on Mo or a silicide.", "That check is of clean faces. Among spectators only two values were checked, water's binding among O on Ru and CO's barrier to burning among O on Rh (with 0.44 of a layer, against the measured 0.5), and the mean absolute error was 0.18 eV (20% of the mean size) in rev-vdW-DF2, 0.33 (37%) in r²SCAN+rVV10, 0.18 (21%) in optB88-vdW and 0.27 (30%) in RPBE. These are too few for a pass.", "A lower arrangement may exist. A fragment that is no step's reactant has seldom had such a start.", "Of 161 random states and tops on covered faces, a search twice as long from another seed found one lower by over 0.1 eV for 29 (18%), by 1.12 eV at most, and only a higher one for 25. It found one for 1 of the 2 that had none.", "In 14 random cases with no spin in the narrower cells, VASP's r²SCAN+rVV10 gave the saddles' heights over their two ends within 0.008 eV of this program's on average (1.0% of their mean size), and 0.04 eV at worst."], "outcome": "The top is a saddle that was converged on DFT's forces, with a negative curvature along its mode. DFT relaxations from its two sides gave the structures before and after it. Those could stop at 0.05 eV/Å, so either may be a shelf and no true minimum.", "top_above_the_reactants_eV": {"covered": {"rev-vdW-DF2": 0.05, "r²SCAN+rVV10": 0.04, "optB88-vdW": 0.07, "RPBE": 0.05, "range": "0.03 eV, of values near zero (0.03 eV without RPBE)"}}, "top_above_the_free_molecule_eV": {"covered": {"rev-vdW-DF2": -2.62, "r²SCAN+rVV10": -3.03, "optB88-vdW": -2.3, "RPBE": -1.2, "range": "1.83 eV, 80% of their mean size (0.73 eV without RPBE)", "signs": "agree"}}, "top_above_the_products_eV": {"covered": {"rev-vdW-DF2": 0.0, "r²SCAN+rVV10": -0.04, "optB88-vdW": -0.08, "RPBE": -0.11, "range": "0.11 eV, of values near zero (0.08 eV without RPBE)"}}, "reaction_energy_eV": {"covered": {"rev-vdW-DF2": 0.05, "r²SCAN+rVV10": 0.08, "optB88-vdW": 0.15, "RPBE": 0.17, "range": "0.12 eV, 107% of their mean size (0.10 eV without RPBE)", "signs": "agree"}}, "entrance": "PET-MAD pressed the molecule through the layer onto the slab and lifted it off in several ways, and DFT relaxed only the highest point of the lowest one or two, with the height of its centre held and springs that keep its bonds from stretching far, which can raise it. A point whose layer then moved by over 0.8 Å is passed over, so the easiest way in may be lower. It lay 4.0 Å from the slab, and at -0.22 eV against the free molecule in rev-vdW-DF2. So no clear barrier over the gas was seen, but the potential may hide one further in.", "rates": {"about": "By transition-state theory, at kT/h over the highest in free energy of the top and the two sides, with no tunnelling, diffusion or count of equivalent paths. Where two fragments meet, a constant is per site, and is to be multiplied by both coverages. The adsorbate's atoms vibrate harmonically on a rigid slab, with imaginary modes and those under 50 cm⁻¹ raised to that, which understates the entropy of what is loosely bound. They leave out the layer's own vibrations and the entropy of its arrangements.", "°C": [200, 300, 400], "forward": {"rev-vdW-DF2_zero_point_change_to_the_top_eV": -0.07, "rev-vdW-DF2_prefactor_over_the_top_at_300_°C_per_s": "1.1e+13", "log10_rate_constant_per_s": {"rev-vdW-DF2": [13.0, 13.1, 13.1], "r²SCAN+rVV10": [13.0, 13.0, 13.1], "optB88-vdW": [12.3, 12.4, 12.6], "RPBE": [12.1, 12.3, 12.5], "range": [0.9, 0.8, 0.6], "range_without_RPBE": [0.7, 0.7, 0.5]}}, "backward": {"rev-vdW-DF2_zero_point_change_to_the_top_eV": 0.02, "rev-vdW-DF2_prefactor_over_the_top_at_300_°C_per_s": "1.2e+13", "log10_rate_constant_per_s": {"rev-vdW-DF2": [12.6, 12.8, 12.9], "r²SCAN+rVV10": [13.0, 13.1, 13.1], "optB88-vdW": [13.0, 13.1, 13.1], "RPBE": [13.0, 13.1, 13.1], "range": [0.4, 0.3, 0.2], "range_without_RPBE": [0.4, 0.3, 0.2]}}, "from_the_gas": {"about": "Of an ideal gas that is trapped at every collision, and then either leaves or takes this step, on 15 sites a nm². It assumes a free way to where the path begins, which may be a ready hole in the layer, so the real chance may be orders of magnitude lower.", "collisions_per_site_and_s_at_10_Pa": [10000.0, 9300.0, 8600.0], "log10_chance_per_collision_if_the_way_in_is_free": {"rev-vdW-DF2": [0.0, 0.0, 0.0], "r²SCAN+rVV10": [0.0, 0.0, 0.0], "optB88-vdW": [0.0, 0.0, 0.0], "RPBE": [0.0, 0.0, 0.0], "range": [0.0, 0.0, 0.0], "range_without_RPBE": [0.0, 0.0, 0.0]}}}, "in_rev-vdW-DF2": {"apart": {"Si2H6*": "Si to 3 Mo; H to 1 Mo (×3); Si to 2 Mo", "H*": "H to 3 Mo", "SiH3SiH2*": "Si to 3 Mo (×2); H to 1 Mo (×3); H to 2 Mo"}, "along_the_path": {"before": {"eV_against_the_top_on_the_structures_mesh": -0.05, "parting_Si1–H3_Å": 1.69, "bonded": "Si to 3 Mo; H to 1 Mo (×3); Si to 2 Mo"}, "top": {"eV_against_the_top_on_the_structures_mesh": 0.0, "parting_Si1–H3_Å": 1.92, "bonded": "Si to 3 Mo; H to 1 Mo (×3); Si to 2 Mo"}, "after": {"eV_against_the_top_on_the_structures_mesh": -0.25, "parting_Si1–H3_Å": 2.74, "bonded": "Si to 3 Mo; H to 3 Mo; H to 1 Mo (×2); Si to 2 Mo"}}, "at_the_top": {"bonds_to_the_slab_Å": {"Si1–Mo(s)": [2.5, 2.51, 2.53], "H3–Mo(s)": [1.82], "H4–Mo(s)": [1.83], "Si5–Mo(s)": [2.55, 2.67], "H7–Mo(s)": [1.88]}, "own_bonds_Å": {"Si1–H2": 1.49, "Si1–H4": 1.77, "Si1–Si5": 2.85, "Si5–H6": 1.5, "Si5–H7": 1.64, "Si5–H8": 1.5}, "bader_charge_e": -0.77, "bader_charges_e": {"Si1": 0.96, "H2": -0.61, "H3": -0.39, "H4": -0.47, "Si5": 1.59, "H6": -0.64, "H7": -0.57, "H8": -0.64}, "work_function_eV": {"the_layer_alone": 4.61, "with_it": 4.71}, "wavenumbers_cm-1": "374i 164 185 194 227 289 341 353 393 487 546 573 624 646 691 904 973 1351 1413 1492 1560 2105 2116 2137", "to_the_nearest_spectators_Å": ["H7–Cl(l) 2.82", "H4–Cl(l) 3.07", "H3–Cl(l) 3.39"], "structure_Å": "Si1 0.00 0.00 1.79; H2 0.06 -0.14 3.27; H3 0.21 -1.89 1.55; H4 -1.38 1.10 1.79; Si5 2.65 0.99 2.16; H6 2.77 -0.18 3.09; H7 4.25 1.10 1.79; H8 2.54 2.14 3.11; Mo(s) -1.34 1.07 -0.04; Mo(s) -0.44 -1.56 -0.12; Mo(s) 1.39 1.02 -0.06; Mo(s) 4.09 1.07 -0.08; Cl(l) 6.53 -0.56 1.87; Cl(l) -3.95 2.77 1.86; Cl(l) 1.65 -4.94 1.84"}}, "notes": ["Where a top lies below the reactants or the products, the barrier is only the rise to the higher of those."], "doubts": ["Some of these results are doubtful; see the notes after them."], "notes_on_the_results": {"doubts": ["On PET-MAD 39 of 56 starts of Si2H6* broke up, so it may split where it reaches the slab, as most of those starts put it in a ready hole in the layer. Its state is only the lowest that stayed whole.", "In rev-vdW-DF2 5 of 6 starts of SiH3SiH2* didn't stay as they were. The lowest of those became SiH3* + SiH2*, 0.63 eV below the given state, which may be short-lived."]}, "run_times": ["a search for a fragment's layers with the learned potential PET-MAD (80 atoms): 1,005 s on 16 vCPUs (AMD EPYC).", "anneals by molecular dynamics, and relaxations with a learned potential, and not DFT (70 atoms): 75 s on one shared H100.", "relaxations with a learned potential, and not DFT (70 atoms): 1 s on one shared H100.", "rev-vdW-DF2 relaxation of a slab in our DFT code, 4 runs (70 atoms): 36 to 58 s each on 16 vCPUs (AMD EPYC).", "rev-vdW-DF2 single point on a slab in our DFT code, with a search for lower electronic states, 3 runs (70 to 78 atoms): 20 to 242 s each on 16 vCPUs (AMD EPYC).", "a search for a fragment's poses with the learned potential PET-MAD (72 atoms): 119 s on 16 vCPUs (AMD EPYC).", "a search for a fragment's poses among spectators with the learned potential PET-MAD (78 atoms): 424 s on 16 vCPUs (AMD EPYC).", "a search for a step's saddles with the learned potential PET-MAD (78 atoms): 555 s on 16 vCPUs (AMD EPYC).", "rev-vdW-DF2 search for a saddle and its ends in our DFT code, with the learned potential PET-MAD choosing the steps (78 atoms): 803 s on 16 vCPUs (AMD EPYC).", "r²SCAN+rVV10 single point on a slab in our DFT code, with a search for lower electronic states, 2 runs (70 to 78 atoms): 107 to 119 s each on 16 vCPUs (AMD EPYC).", "optB88-vdW single point on a slab in our DFT code, with a search for lower electronic states, 2 runs (70 to 78 atoms): 40 to 46 s each on 16 vCPUs (AMD EPYC).", "RPBE single point on a slab in our DFT code, with a search for lower electronic states, 2 runs (70 to 78 atoms): 29 to 36 s each on 16 vCPUs (AMD EPYC).", "rev-vdW-DF2 force constants of an adsorbate by finite differences in our DFT code, 2 runs (78 atoms): 218 to 255 s each on 16 vCPUs (AMD EPYC)."]}